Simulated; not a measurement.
{"material": "ZrSi₂ on Cd₂SeTe(110)", "family": "semiconductors under one contact", "design": {"semiconductor": "Cd2SeTe", "face": "(110)", "contact": "ZrSi2"}, "name": "ZrSi₂ on Cd₂SeTe(110)", "semiconductor": "Cd2SeTe", "semiconductor_face": "(110)", "contact": "ZrSi2", "contact_structure": "C49", "contact_space_group": "Cmcm", "spin": "none, so any magnetic order is left out", "terminating_element": null, "segregated_element": null, "method": "Periodic cells of alternating semiconductor and contact, each with two interfaces and its own orientation of the contact, which takes the strain. The learned potential PET-MAD chose each cell's endings and arrangement. Our DFT code then relaxed all but the semiconductor's middle in r²SCAN (PAW, 480 eV). A barrier joins r²SCAN's Fermi level to the bulk's HSE06 band edges through the electrostatic potential in that middle, with spin–orbit coupling in the valence edge. It and the interface energy are means of the cell's two interfaces. The interface energy is against the bulk semiconductor and the strained contact, whose strain energy is the learned potential's, at the chemical potentials given, which are in the middle of any range that is left free, and against the pure element for any added atoms. That with no reservoir has each cell at the potentials that favour it least, of those that the two crystals allow with the difference between the two mixed elements held as given. A relaxation has settled once its forces are under 0.12 eV/Å and the next step promises under 0.03 eV, or once they are under 0.35 eV/Å and two steps have gained under 0.03 eV.", "check_against_measurements": {"summary": "The calculated electron barriers were compared with 84 published values, for cleanly laid metals and a few silicides on 16 semiconductors, and their difference between two semiconductors under one contact was 0.42 eV off (root mean square), or 0.38 eV without two partly finished cases. Diamond, SiC, GaN and ZnO were then set aside, as their barriers had been 0.6 to 1.2 eV off in separate checks of changing the contact, and on the other eleven it was 0.30 eV off, against 0.58 eV for predicting none, with barriers that were 0.16 eV too low on average, and nearly 0.4 eV on ZnS, ZnTe and CdTe. The difference between two contacts on one III–V crystal was worse than predicting none, and so was that between two nitrides or other such compounds on Si or Ge. On Ge, counting a later comparison, six of the seven contacts that were calculated under 0.35 eV measure 0.49 to 0.60. The ordered alloys, InAs, GaSb, AlSb, AlP, BP, BAs, BeTe, CdSe, the polar faces of CdS, compound contacts on any of these but Si and Ge, hole barriers, interface energies and the effect of changing the face are unchecked.", "properties": {"electron barrier": {"bar": "missed, with an error in a change of 0.42 eV, against a bar of 0.40 and 1.50 for predicting no change, once two partly finished cases are counted", "least_change_taken_as_resolved": "0.45 eV"}}, "failed": {"a barrier's change between two contacts on one III–V crystal": "an error in a change of 0.22 eV, against a bar of 0.40 and 0.17 for predicting no change", "a barrier's change between two nitrides or other such compounds on Si or Ge": "an error in a change of 0.36 eV, against a bar of 0.40 and 0.26 for predicting no change"}}, "notes": ["every interface is clean and at 0 K; the search lets the outer 3 to 4 Å of each crystal mix, which for a reactive metal can take up most or all of the contact, as that may be only 11 Å thick", "the search is short and can miss the lowest arrangement, and the barriers have no image lowering or band bending", "the k-mesh is shifted to leave out the zone's centre, so states at a band's very edge aren't sampled; a negative barrier means that the Fermi level lies in the band, and its size is rough", "VASP supplied the band edges' small steps from the k-mesh to the true extrema, and the spin–orbit shift", "the two mixed elements' chemical potentials differ as the energies of formation of CdSe and CdTe do, or as nearly as the contact allows", "Cd₂SeTe is an ordered crystal, which stands for the alloy with equal parts", "a parent compound's calculated gap is 0.2 to 0.4 eV too narrow, so this crystal's is probably narrower than the real alloy's"], "caution": "Some of these results are doubtful; see the notes after them.", "electron_barrier_eV": -0.09, "hole_barrier_eV": 1.18, "hse06_band_gap_eV": 1.1, "interface_energy_J_per_m2": 0.32, "interface_energy_with_no_reservoir_J_per_m2": 1.17, "values_are": "means over the cells", "cells_without_a_result": 0, "barrier_standard_error_eV": 0.16, "barrier_standard_error_is": "from these cells' scatter", "chemical_potentials_against_the_elements_eV": {"Cd": -0.55, "Se": -0.95, "Te": -0.55, "Zr": -0.99, "Si": -0.5}, "cells": [{"contact_face": "(010)", "contact_strains_percent": [5.9, -0.6], "area_angstrom2": 85.4, "formula": "Cd34Se21Si47Te18Zr30", "electron_barrier_eV": 0.22, "hole_barrier_eV": 0.87, "interface_energy_J_per_m2": 0.04, "depth_of_the_deepest_atom_whose_bonding_differs_from_the_bulks_angstrom": 4.2, "k_mesh": [4, 2, 1], "largest_force_eV_per_angstrom": 0.104, "relaxation_settled": true, "thickest_mixed_layer_angstrom": 0.0, "contact_atoms": 77, "contact_atoms_over_3.6_angstrom_from_the_semiconductors": 61, "structure_from_the_learned_potential": {"lattice_angstrom": [[4.501, 6.324, 0.0], [-9.002, 6.324, 0.0], [1.082, 2.967, 43.416]], "species": ["Zr", "Zr", "Zr", "Zr", "Zr", "Zr", "Si", "Si", "Si", "Si", "Si", "Si", "Si", "Si", "Si", "Si", "Si", "Zr", "Zr", "Zr", "Zr", "Zr", "Zr", "Te", "Se", "Te", "Cd", "Te", "Cd", "Cd", "Cd", "Cd", "Se", "Se", "Cd", "Se", "Te", "Te", "Cd", "Te", "Cd", "Cd", "Se", "Cd", "Se", "Cd", "Se", "Cd", "Cd", "Te", "Cd", "Te", "Cd", "Te", "Se", "Cd", "Se", "Cd", "Se", "Cd", "Cd", "Te", "Cd", "Te", "Cd", "Te", "Se", "Cd", "Se", "Cd", "Se", "Cd", "Cd", "Te", "Cd", "Te", "Cd", "Te", "Se", "Cd", "Se", "Cd", "Se", "Cd", "Cd", "Cd", "Cd", "Te", "Te", "Cd", "Te", "Se", "Se", "Se", "Se", "Se", "Zr", "Zr", "Zr", "Zr", "Zr", "Zr", "Si", "Si", "Si", "Si", "Si", "Si", "Si", "Si", "Si", "Si", "Si", "Si", "Zr", "Zr", "Zr", "Zr", "Zr", "Zr", "Si", "Si", "Si", "Si", "Si", "Si", "Si", "Si", "Si", "Si", "Si", "Si", "Zr", "Zr", "Zr", "Zr", "Zr", "Zr", "Si", "Si", "Si", "Si", "Si", "Si", "Si", "Si", "Si", "Si", "Si", "Si"], "cartesian_positions_angstrom": [[-0.298, 2.866, -18.95], [1.958, 6.03, -18.92], [-4.021, 10.229, -18.918], [-3.335, 5.003, -18.919], [-6.245, 7.065, -18.918], [-1.06, 8.158, -18.912], [0.114, 0.217, -18.161], [-0.712, 5.51, -18.15], [-2.937, 2.361, -18.1], [2.362, 3.374, -18.101], [-5.95, 4.392, -17.92], [-3.642, 7.684, -17.904], [1.161, 1.818, -16.668], [0.383, 7.095, -16.645], [-5.435, 11.276, -16.638], [-4.766, 6.014, -16.611], [-1.776, 3.908, -16.604], [0.846, 4.45, -16.029], [-1.456, 1.254, -15.994], [-2.175, 6.514, -15.905], [-4.349, 3.379, -15.86], [-7.35, 5.608, -15.856], [-5.294, 8.612, -15.763], [-2.51, 9.202, -14.412], [2.291, 3.961, -13.933], [1.555, 8.205, -13.532], [4.171, 6.101, -13.512], [-6.222, 6.937, -13.498], [-3.611, 5.572, -13.432], [-0.526, 5.957, -13.429], [-2.281, 9.758, -11.504], [2.217, 3.298, -11.287], [-4.537, 11.158, -11.156], [-0.076, 4.724, -11.09], [-2.194, 3.149, -11.07], [-4.421, 4.624, -11.053], [-2.272, 7.996, -9.215], [-6.745, 7.922, -9.069], [-4.468, 6.262, -8.952], [2.253, 7.784, -8.885], [-4.443, 12.512, -8.865], [-0.096, 6.246, -8.902], [-4.516, 4.75, -6.747], [-2.228, 9.52, -6.817], [-4.481, 10.997, -6.694], [2.235, 3.246, -6.772], [-0.026, 4.722, -6.72], [-2.28, 3.275, -6.734], [-4.501, 6.213, -4.5], [-2.25, 7.905, -4.5], [-4.501, 12.537, -4.5], [-6.751, 7.905, -4.5], [0.0, 6.213, -4.5], [2.25, 7.905, -4.5], [-4.501, 4.744, -2.25], [-2.25, 9.598, -2.25], [-4.501, 11.068, -2.25], [2.25, 3.273, -2.25], [0.0, 4.744, -2.25], [-2.25, 3.273, -2.25], [-4.501, 6.213, 0.0], [-2.25, 7.905, 0.0], [-4.501, 12.537, 0.0], [-6.751, 7.905, 0.0], [0.0, 6.213, 0.0], [2.25, 7.905, 0.0], [-4.501, 4.744, 2.25], [-2.25, 9.598, 2.25], [-4.501, 11.068, 2.25], [2.25, 3.273, 2.25], [0.0, 4.744, 2.25], [-2.25, 3.273, 2.25], [-4.501, 6.213, 4.5], [-2.25, 7.905, 4.5], [-4.501, 12.537, 4.5], [-6.751, 7.905, 4.5], [0.0, 6.213, 4.5], [2.25, 7.905, 4.5], [-4.549, 4.658, 6.713], [-2.117, 9.223, 7.023], [-4.326, 10.922, 6.682], [2.307, 3.33, 6.744], [-0.022, 4.798, 6.744], [-2.229, 3.291, 6.775], [-4.772, 6.314, 8.728], [-0.007, 0.334, 8.26], [-0.233, 6.995, 8.216], [-2.294, 1.656, 9.058], [-6.808, 8.152, 9.094], [-2.666, 7.924, 9.536], [-0.725, 6.869, 11.605], [-3.684, 9.025, 11.851], [-5.962, 5.808, 11.823], [2.313, 4.796, 11.874], [-2.971, 3.776, 11.893], [0.041, 1.607, 11.929], [-6.354, 8.479, 12.89], [1.979, 7.443, 12.912], [-4.095, 11.658, 12.922], [-3.396, 6.341, 12.919], [-1.065, 9.587, 12.928], [-0.331, 4.187, 12.925], [0.788, 5.842, 14.989], [-2.207, 7.944, 14.993], [-5.209, 10.05, 15.009], [-7.454, 6.895, 15.021], [0.421, 8.47, 15.019], [-1.83, 5.318, 15.019], [-1.46, 2.674, 15.034], [-4.845, 7.43, 15.033], [-4.465, 4.788, 15.037], [-2.582, 10.589, 15.041], [1.18, 3.2, 15.042], [3.419, 6.369, 15.05], [-5.962, 5.845, 17.169], [-2.959, 3.731, 17.164], [0.046, 1.624, 17.169], [-3.711, 8.999, 17.151], [-0.708, 6.893, 17.142], [2.29, 4.785, 17.156], [-1.085, 9.525, 17.953], [1.913, 7.419, 17.959], [-4.088, 11.634, 17.958], [-3.333, 6.363, 17.954], [-0.337, 4.258, 17.958], [-6.337, 8.476, 17.963], [-4.462, 4.781, 19.458], [-1.463, 2.674, 19.46], [-7.464, 6.891, 19.463], [-2.21, 7.942, 19.45], [0.785, 5.837, 19.456], [-5.213, 10.053, 19.457], [0.412, 8.471, 20.252], [3.413, 6.362, 20.249], [-2.587, 10.578, 20.236], [-1.84, 5.308, 20.249], [1.163, 3.2, 20.253], [-4.836, 7.416, 20.238], [-2.973, 3.736, 22.369], [0.054, 1.608, 22.367], [-5.959, 5.836, 22.353], [-0.727, 6.897, 22.355], [2.308, 4.774, 22.357], [-3.71, 8.999, 22.342], [-1.09, 9.536, 22.394], [1.923, 7.422, 22.396], [-4.074, 11.632, 22.39], [-3.343, 6.364, 22.393], [-0.34, 4.249, 22.395], [-6.326, 8.466, 22.394]]}, "structure_relaxed_in_r2scan": {"lattice_angstrom": [[4.501, 6.324, 0.0], [-9.002, 6.324, 0.0], [1.079, 2.963, 43.391]], "species": ["Zr", "Zr", "Zr", "Zr", "Zr", "Zr", "Si", "Si", "Si", "Si", "Si", "Si", "Si", "Si", "Si", "Si", "Si", "Zr", "Zr", "Zr", "Zr", "Zr", "Zr", "Te", "Se", "Te", "Cd", "Te", "Cd", "Cd", "Cd", "Cd", "Se", "Se", "Cd", "Se", "Te", "Te", "Cd", "Te", "Cd", "Cd", "Se", "Cd", "Se", "Cd", "Se", "Cd", "Cd", "Te", "Cd", "Te", "Cd", "Te", "Se", "Cd", "Se", "Cd", "Se", "Cd", "Cd", "Te", "Cd", "Te", "Cd", "Te", "Se", "Cd", "Se", "Cd", "Se", "Cd", "Cd", "Te", "Cd", "Te", "Cd", "Te", "Se", "Cd", "Se", "Cd", "Se", "Cd", "Cd", "Cd", "Cd", "Te", "Te", "Cd", "Te", "Se", "Se", "Se", "Se", "Se", "Zr", "Zr", "Zr", "Zr", "Zr", "Zr", "Si", "Si", "Si", "Si", "Si", "Si", "Si", "Si", "Si", "Si", "Si", "Si", "Zr", "Zr", "Zr", "Zr", "Zr", "Zr", "Si", "Si", "Si", "Si", "Si", "Si", "Si", "Si", "Si", "Si", "Si", "Si", "Zr", "Zr", "Zr", "Zr", "Zr", "Zr", "Si", "Si", "Si", "Si", "Si", "Si", "Si", "Si", "Si", "Si", "Si", "Si"], "cartesian_positions_angstrom": [[-0.299, 2.877, -18.948], [1.953, 6.04, -18.94], [-4.033, 10.255, -18.929], [-3.314, 4.992, -18.887], [-6.266, 7.073, -18.895], [-1.038, 8.149, -18.921], [0.103, 0.243, -18.166], [-0.704, 5.5, -18.15], [-2.904, 2.366, -18.099], [2.356, 3.379, -18.13], [-5.977, 4.365, -17.896], [-3.623, 7.718, -17.897], [1.141, 1.832, -16.647], [0.393, 7.106, -16.669], [-5.435, 11.274, -16.653], [-4.76, 6.015, -16.619], [-1.762, 3.913, -16.488], [0.865, 4.458, -16.053], [-1.444, 1.24, -15.965], [-2.162, 6.512, -15.94], [-4.351, 3.399, -15.873], [-7.368, 5.608, -15.86], [-5.274, 8.638, -15.783], [-2.492, 9.188, -14.415], [2.255, 3.967, -13.94], [1.579, 8.225, -13.52], [4.162, 6.138, -13.489], [-6.224, 6.967, -13.488], [-3.601, 5.608, -13.449], [-0.52, 5.846, -13.471], [-2.257, 9.804, -11.51], [2.222, 3.25, -11.313], [-4.541, 11.134, -11.147], [-0.055, 4.699, -11.072], [-2.191, 3.161, -11.065], [-4.406, 4.639, -11.028], [-2.267, 8.004, -9.217], [-6.746, 7.916, -9.047], [-4.464, 6.263, -8.94], [2.258, 7.776, -8.884], [-4.442, 12.492, -8.869], [-0.096, 6.239, -8.914], [-4.509, 4.748, -6.734], [-2.222, 9.528, -6.829], [-4.477, 10.998, -6.684], [2.234, 3.262, -6.775], [-0.025, 4.727, -6.714], [-2.274, 3.277, -6.746], [-4.501, 6.213, -4.5], [-2.25, 7.905, -4.5], [-4.501, 12.537, -4.5], [-6.751, 7.905, -4.5], [0.0, 6.213, -4.5], [2.25, 7.905, -4.5], [-4.501, 4.744, -2.25], [-2.25, 9.598, -2.25], [-4.501, 11.068, -2.25], [2.25, 3.273, -2.25], [0.0, 4.744, -2.25], [-2.25, 3.273, -2.25], [-4.501, 6.213, 0.0], [-2.25, 7.905, 0.0], [-4.501, 12.537, 0.0], [-6.751, 7.905, 0.0], [0.0, 6.213, 0.0], [2.25, 7.905, 0.0], [-4.501, 4.744, 2.25], [-2.25, 9.598, 2.25], [-4.501, 11.068, 2.25], [2.25, 3.273, 2.25], [0.0, 4.744, 2.25], [-2.25, 3.273, 2.25], [-4.501, 6.213, 4.5], [-2.25, 7.905, 4.5], [-4.501, 12.537, 4.5], [-6.751, 7.905, 4.5], [0.0, 6.213, 4.5], [2.25, 7.905, 4.5], [-4.557, 4.686, 6.713], [-2.076, 9.221, 7.058], [-4.321, 10.897, 6.654], [2.297, 3.331, 6.774], [-0.028, 4.806, 6.737], [-2.255, 3.317, 6.801], [-4.76, 6.184, 8.929], [0.022, 0.307, 8.234], [-0.246, 7.084, 8.122], [-2.274, 1.605, 9.04], [-6.816, 8.138, 9.106], [-2.663, 7.761, 9.537], [-0.708, 6.862, 11.608], [-3.691, 9.064, 11.828], [-5.985, 5.801, 11.823], [2.316, 4.798, 11.864], [-2.976, 3.772, 11.878], [0.04, 1.611, 11.933], [-6.344, 8.492, 12.874], [1.98, 7.449, 12.916], [-4.099, 11.654, 12.936], [-3.397, 6.347, 12.888], [-1.075, 9.589, 12.924], [-0.341, 4.186, 12.928], [0.786, 5.846, 14.999], [-2.212, 7.95, 14.992], [-5.209, 10.053, 15.01], [-7.456, 6.896, 15.017], [0.42, 8.469, 15.015], [-1.84, 5.324, 15.012], [-1.466, 2.676, 15.037], [-4.842, 7.434, 15.013], [-4.466, 4.791, 15.021], [-2.593, 10.588, 15.039], [1.182, 3.199, 15.034], [3.407, 6.368, 15.046], [-5.959, 5.842, 17.15], [-2.967, 3.738, 17.153], [0.047, 1.626, 17.156], [-3.711, 9.003, 17.14], [-0.714, 6.896, 17.137], [2.288, 4.782, 17.149], [-1.09, 9.531, 17.94], [1.913, 7.421, 17.947], [-4.083, 11.635, 17.944], [-3.339, 6.372, 17.942], [-0.338, 4.264, 17.947], [-6.329, 8.472, 17.948], [-4.463, 4.788, 19.445], [-1.463, 2.681, 19.442], [-7.458, 6.891, 19.447], [-2.213, 7.95, 19.442], [0.788, 5.842, 19.444], [-5.208, 10.055, 19.444], [0.408, 8.478, 20.23], [3.421, 6.365, 20.23], [-2.585, 10.584, 20.23], [-1.841, 5.316, 20.228], [1.169, 3.202, 20.231], [-4.834, 7.421, 20.23], [-2.976, 3.733, 22.341], [0.057, 1.617, 22.34], [-5.962, 5.841, 22.351], [-0.724, 6.906, 22.333], [2.304, 4.776, 22.337], [-3.708, 9.0, 22.351], [-1.1, 9.53, 22.38], [1.915, 7.425, 22.355], [-4.082, 11.625, 22.374], [-3.343, 6.375, 22.381], [-0.343, 4.252, 22.353], [-6.322, 8.474, 22.373]]}}, {"contact_face": "(110)", "contact_strains_percent": [1.4, -0.1], "area_angstrom2": 85.4, "formula": "Cd29Se18Si39Te16Zr24", "electron_barrier_eV": -0.33, "hole_barrier_eV": 1.42, "interface_energy_J_per_m2": 0.52, "rough_electron_barriers_at_the_semiconductors_upper_and_lower_faces_from_the_field_in_its_middle_eV": [-0.2, -0.45], "k_mesh": [4, 2, 1], "largest_force_eV_per_angstrom": 0.05, "relaxation_settled": true, "thickest_mixed_layer_angstrom": 0.0, "contact_atoms": 63, "contact_atoms_over_3.6_angstrom_from_the_semiconductors": 39, "structure_from_the_learned_potential": {"lattice_angstrom": [[4.501, 6.324, 0.0], [-9.002, 6.324, 0.0], [-1.547, -2.136, 36.793]], "species": ["Si", "Si", "Si", "Si", "Si", "Si", "Si", "Si", "Si", "Zr", "Zr", "Zr", "Zr", "Zr", "Zr", "Si", "Si", "Si", "Se", "Se", "Te", "Se", "Cd", "Cd", "Te", "Te", "Te", "Cd", "Cd", "Cd", "Se", "Cd", "Se", "Cd", "Se", "Cd", "Cd", "Te", "Cd", "Te", "Cd", "Te", "Se", "Cd", "Se", "Cd", "Se", "Cd", "Cd", "Te", "Cd", "Te", "Cd", "Te", "Se", "Cd", "Se", "Cd", "Se", "Cd", "Cd", "Te", "Cd", "Te", "Cd", "Te", "Se", "Cd", "Se", "Cd", "Se", "Cd", "Cd", "Cd", "Te", "Cd", "Te", "Te", "Se", "Se", "Se", "Zr", "Zr", "Zr", "Zr", "Zr", "Zr", "Si", "Si", "Si", "Si", "Si", "Si", "Si", "Si", "Si", "Si", "Si", "Si", "Zr", "Zr", "Zr", "Zr", "Zr", "Zr", "Si", "Si", "Si", "Si", "Si", "Si", "Si", "Si", "Si", "Si", "Si", "Si", "Zr", "Zr", "Zr", "Zr", "Zr", "Zr", "Si", "Si", "Si"], "cartesian_positions_angstrom": [[-1.006, 10.321, -16.232], [2.015, 8.243, -16.246], [4.994, 6.102, -16.208], [-0.363, 8.039, -15.846], [-3.384, 10.137, -15.841], [2.618, 5.949, -15.848], [-0.581, 4.589, -15.146], [2.404, 2.423, -15.19], [-3.609, 6.697, -15.196], [-1.813, 12.306, -14.569], [1.189, 10.254, -14.588], [4.176, 8.138, -14.572], [-2.09, 8.757, -13.958], [3.822, 4.491, -13.98], [0.921, 6.694, -13.905], [-4.779, 8.147, -13.553], [-1.75, 6.006, -13.431], [1.148, 3.944, -13.397], [-0.711, 10.661, -12.624], [2.257, 8.634, -12.72], [5.179, 6.372, -12.336], [-0.061, 5.312, -11.719], [2.482, 2.473, -11.644], [-3.548, 6.815, -11.666], [-6.647, 7.992, -8.947], [-2.23, 1.79, -9.276], [-2.23, 7.944, -9.278], [0.129, 6.369, -8.977], [-0.073, 0.32, -8.537], [-4.368, 6.512, -8.287], [-4.497, 4.572, -6.626], [-2.294, 9.487, -6.832], [-4.474, 11.059, -6.747], [2.207, 3.384, -6.672], [-0.034, 4.796, -6.812], [-2.18, 3.122, -6.84], [-4.501, 6.213, -4.5], [-2.25, 7.905, -4.5], [-4.501, 12.537, -4.5], [-6.751, 7.905, -4.5], [0.0, 6.213, -4.5], [2.25, 7.905, -4.5], [-4.501, 4.744, -2.25], [-2.25, 9.598, -2.25], [-4.501, 11.068, -2.25], [2.25, 3.273, -2.25], [0.0, 4.744, -2.25], [-2.25, 3.273, -2.25], [-4.501, 6.213, 0.0], [-2.25, 7.905, 0.0], [-4.501, 12.537, 0.0], [-6.751, 7.905, 0.0], [0.0, 6.213, 0.0], [2.25, 7.905, 0.0], [-4.501, 4.744, 2.25], [-2.25, 9.598, 2.25], [-4.501, 11.068, 2.25], [2.25, 3.273, 2.25], [0.0, 4.744, 2.25], [-2.25, 3.273, 2.25], [-4.501, 6.213, 4.5], [-2.25, 7.905, 4.5], [-4.501, 12.537, 4.5], [-6.751, 7.905, 4.5], [0.0, 6.213, 4.5], [2.25, 7.905, 4.5], [-4.484, 4.482, 6.551], [-2.264, 9.414, 6.872], [-4.391, 11.034, 6.701], [2.215, 3.472, 6.591], [-0.139, 4.744, 6.691], [-2.175, 2.998, 6.961], [-4.222, 6.107, 8.49], [0.225, 0.02, 8.736], [2.278, 7.582, 9.211], [0.14, 5.602, 9.22], [1.812, 2.44, 9.204], [-2.614, 8.095, 9.498], [-6.31, 5.782, 10.292], [-3.347, 4.121, 10.338], [-5.13, 10.853, 10.927], [-5.039, 8.129, 11.364], [-1.842, 5.955, 11.504], [1.23, 4.007, 11.569], [-2.277, 2.351, 12.158], [-8.142, 6.507, 12.263], [-5.191, 4.438, 12.296], [-0.396, 8.027, 12.855], [2.603, 6.009, 12.872], [-3.367, 10.079, 12.88], [-3.616, 6.741, 13.323], [-6.625, 8.798, 13.408], [-0.613, 4.599, 13.414], [0.001, 2.31, 13.706], [-5.967, 6.536, 13.803], [-2.965, 4.435, 13.808], [-4.642, 11.543, 14.484], [1.312, 7.371, 14.506], [-1.621, 9.397, 14.535], [-4.392, 8.756, 15.04], [1.62, 4.556, 15.025], [-1.408, 6.649, 15.048], [-7.695, 7.306, 15.77], [-1.667, 3.077, 15.788], [-4.682, 5.191, 15.8], [-2.894, 10.861, 16.329], [3.11, 6.645, 16.317], [0.112, 8.756, 16.332], [-6.097, 9.53, 17.006], [-0.086, 5.322, 17.007], [-3.104, 7.417, 17.019], [-5.478, 7.248, 17.384], [0.54, 3.041, 17.379], [-2.458, 5.14, 17.381], [-8.649, 5.947, 18.07], [-2.634, 1.731, 18.089], [-5.647, 3.839, 18.087], [-3.876, 9.493, 18.589], [2.137, 5.274, 18.583], [-0.868, 7.388, 18.584], [-7.176, 8.022, 19.362], [-1.162, 3.808, 19.36], [-4.164, 5.912, 19.354], [-6.902, 5.231, 19.879], [-0.903, 1.023, 19.868], [-3.882, 3.127, 19.862]]}, "structure_relaxed_in_r2scan": {"lattice_angstrom": [[4.501, 6.324, 0.0], [-9.002, 6.324, 0.0], [-1.556, -2.158, 36.791]], "species": ["Si", "Si", "Si", "Si", "Si", "Si", "Si", "Si", "Si", "Zr", "Zr", "Zr", "Zr", "Zr", "Zr", "Si", "Si", "Si", "Se", "Se", "Te", "Se", "Cd", "Cd", "Te", "Te", "Te", "Cd", "Cd", "Cd", "Se", "Cd", "Se", "Cd", "Se", "Cd", "Cd", "Te", "Cd", "Te", "Cd", "Te", "Se", "Cd", "Se", "Cd", "Se", "Cd", "Cd", "Te", "Cd", "Te", "Cd", "Te", "Se", "Cd", "Se", "Cd", "Se", "Cd", "Cd", "Te", "Cd", "Te", "Cd", "Te", "Se", "Cd", "Se", "Cd", "Se", "Cd", "Cd", "Cd", "Te", "Cd", "Te", "Te", "Se", "Se", "Se", "Zr", "Zr", "Zr", "Zr", "Zr", "Zr", "Si", "Si", "Si", "Si", "Si", "Si", "Si", "Si", "Si", "Si", "Si", "Si", "Zr", "Zr", "Zr", "Zr", "Zr", "Zr", "Si", "Si", "Si", "Si", "Si", "Si", "Si", "Si", "Si", "Si", "Si", "Si", "Zr", "Zr", "Zr", "Zr", "Zr", "Zr", "Si", "Si", "Si"], "cartesian_positions_angstrom": [[-1.005, 10.338, -16.2], [2.02, 8.257, -16.238], [5.007, 6.118, -16.179], [-0.349, 8.073, -15.837], [-3.377, 10.155, -15.826], [2.639, 5.979, -15.849], [-0.586, 4.589, -15.117], [2.391, 2.441, -15.162], [-3.602, 6.693, -15.166], [-1.804, 12.326, -14.529], [1.197, 10.261, -14.577], [4.169, 8.151, -14.558], [-2.1, 8.765, -13.953], [3.827, 4.516, -13.988], [0.93, 6.712, -13.906], [-4.778, 8.179, -13.54], [-1.723, 6.01, -13.435], [1.154, 3.947, -13.44], [-0.746, 10.611, -12.545], [2.248, 8.636, -12.678], [5.128, 6.32, -12.248], [-0.026, 5.354, -11.687], [2.379, 2.423, -11.685], [-3.688, 6.521, -11.771], [-6.642, 7.961, -8.953], [-2.216, 1.792, -9.254], [-2.271, 7.961, -9.312], [0.094, 6.403, -9.005], [-0.062, 0.272, -8.579], [-4.352, 6.508, -8.268], [-4.486, 4.566, -6.606], [-2.276, 9.459, -6.884], [-4.463, 11.048, -6.729], [2.214, 3.381, -6.71], [-0.017, 4.813, -6.802], [-2.15, 3.141, -6.844], [-4.501, 6.213, -4.5], [-2.25, 7.905, -4.5], [-4.501, 12.537, -4.5], [-6.751, 7.905, -4.5], [0.0, 6.213, -4.5], [2.25, 7.905, -4.5], [-4.501, 4.744, -2.25], [-2.25, 9.598, -2.25], [-4.501, 11.068, -2.25], [2.25, 3.273, -2.25], [0.0, 4.744, -2.25], [-2.25, 3.273, -2.25], [-4.501, 6.213, 0.0], [-2.25, 7.905, 0.0], [-4.501, 12.537, 0.0], [-6.751, 7.905, 0.0], [0.0, 6.213, 0.0], [2.25, 7.905, 0.0], [-4.501, 4.744, 2.25], [-2.25, 9.598, 2.25], [-4.501, 11.068, 2.25], [2.25, 3.273, 2.25], [0.0, 4.744, 2.25], [-2.25, 3.273, 2.25], [-4.501, 6.213, 4.5], [-2.25, 7.905, 4.5], [-4.501, 12.537, 4.5], [-6.751, 7.905, 4.5], [0.0, 6.213, 4.5], [2.25, 7.905, 4.5], [-4.488, 4.47, 6.518], [-2.261, 9.406, 6.888], [-4.39, 11.018, 6.663], [2.2, 3.496, 6.618], [-0.145, 4.768, 6.677], [-2.164, 3.015, 6.979], [-4.27, 6.061, 8.507], [0.26, 0.006, 8.724], [2.307, 7.566, 9.177], [0.092, 5.63, 9.269], [1.83, 2.426, 9.209], [-2.629, 8.047, 9.428], [-6.306, 5.742, 10.31], [-3.317, 4.12, 10.345], [-5.118, 10.854, 10.898], [-5.012, 8.124, 11.418], [-1.883, 5.983, 11.538], [1.261, 3.97, 11.589], [-2.304, 2.357, 12.177], [-8.148, 6.508, 12.288], [-5.166, 4.423, 12.326], [-0.401, 8.03, 12.858], [2.563, 6.001, 12.852], [-3.339, 10.054, 12.868], [-3.617, 6.743, 13.364], [-6.615, 8.792, 13.437], [-0.588, 4.619, 13.385], [0.008, 2.329, 13.698], [-5.956, 6.542, 13.802], [-2.938, 4.465, 13.813], [-4.649, 11.529, 14.469], [1.31, 7.351, 14.52], [-1.637, 9.4, 14.548], [-4.406, 8.76, 15.055], [1.611, 4.549, 15.042], [-1.402, 6.652, 15.065], [-7.698, 7.294, 15.761], [-1.677, 3.067, 15.785], [-4.681, 5.18, 15.8], [-2.916, 10.855, 16.327], [3.111, 6.624, 16.309], [0.104, 8.746, 16.34], [-6.101, 9.523, 17.024], [-0.101, 5.305, 17.026], [-3.108, 7.413, 17.032], [-5.468, 7.26, 17.384], [0.543, 3.041, 17.373], [-2.455, 5.15, 17.388], [-8.642, 5.95, 18.077], [-2.63, 1.735, 18.105], [-5.649, 3.844, 18.098], [-3.869, 9.506, 18.625], [2.146, 5.279, 18.614], [-0.868, 7.398, 18.614], [-7.172, 8.015, 19.369], [-1.163, 3.81, 19.372], [-4.172, 5.912, 19.371], [-6.901, 5.23, 19.901], [-0.902, 1.022, 19.894], [-3.881, 3.13, 19.897]]}}, {"contact_face": "(010)", "contact_strains_percent": [5.3, -0.0], "area_angstrom2": 85.4, "formula": "Cd36Se18Si60Te23Zr38", "electron_barrier_eV": -0.16, "hole_barrier_eV": 1.26, "interface_energy_J_per_m2": 0.39, "rough_electron_barriers_at_the_semiconductors_upper_and_lower_faces_from_the_field_in_its_middle_eV": [-0.08, -0.25], "k_mesh": [4, 2, 1], "largest_force_eV_per_angstrom": 0.068, "relaxation_settled": true, "thickest_mixed_layer_angstrom": 0.5, "contact_atoms": 98, "contact_atoms_over_3.6_angstrom_from_the_semiconductors": 76, "structure_from_the_learned_potential": {"lattice_angstrom": [[4.501, 6.324, 0.0], [-9.002, 6.324, 0.0], [-4.583, -0.941, 49.811]], "species": ["Zr", "Zr", "Zr", "Zr", "Zr", "Zr", "Si", "Si", "Si", "Si", "Si", "Si", "Si", "Si", "Si", "Si", "Si", "Si", "Zr", "Zr", "Zr", "Zr", "Zr", "Zr", "Te", "Cd", "Zr", "Te", "Te", "Cd", "Te", "Cd", "Se", "Se", "Se", "Cd", "Cd", "Te", "Te", "Cd", "Cd", "Cd", "Te", "Se", "Cd", "Se", "Cd", "Se", "Cd", "Cd", "Te", "Cd", "Te", "Cd", "Te", "Se", "Cd", "Se", "Cd", "Se", "Cd", "Cd", "Te", "Cd", "Te", "Cd", "Te", "Se", "Cd", "Se", "Cd", "Se", "Cd", "Cd", "Te", "Cd", "Te", "Cd", "Te", "Se", "Cd", "Se", "Cd", "Se", "Cd", "Cd", "Cd", "Cd", "Te", "Te", "Te", "Cd", "Cd", "Se", "Se", "Se", "Cd", "Te", "Te", "Cd", "Te", "Zr", "Te", "Zr", "Zr", "Zr", "Zr", "Zr", "Zr", "Si", "Si", "Si", "Si", "Si", "Si", "Si", "Si", "Si", "Si", "Si", "Si", "Zr", "Zr", "Zr", "Zr", "Zr", "Zr", "Si", "Si", "Si", "Si", "Si", "Si", "Si", "Si", "Si", "Si", "Si", "Si", "Zr", "Zr", "Zr", "Zr", "Zr", "Zr", "Si", "Si", "Si", "Si", "Si", "Si", "Si", "Si", "Si", "Si", "Si", "Si", "Zr", "Zr", "Zr", "Zr", "Zr", "Zr", "Si", "Si", "Si", "Si", "Si", "Si", "Si", "Si", "Si", "Si", "Si", "Si"], "cartesian_positions_angstrom": [[-3.566, 10.028, -19.179], [-5.836, 6.832, -19.17], [2.413, 5.829, -19.155], [0.142, 2.622, -19.15], [-0.538, 7.921, -19.133], [-2.829, 4.707, -19.12], [-0.238, 5.291, -18.469], [-6.203, 9.464, -18.463], [-3.17, 7.377, -18.394], [-8.463, 6.338, -18.312], [-5.433, 4.196, -18.305], [-2.453, 2.114, -18.134], [1.255, 4.203, -17.04], [-4.688, 8.454, -16.875], [-1.646, 6.304, -16.783], [-6.99, 5.229, -16.773], [-0.898, 1.034, -16.625], [-3.984, 3.193, -16.575], [-5.17, 11.017, -16.292], [-4.343, 5.845, -16.266], [-2.093, 8.933, -16.256], [-7.227, 7.898, -16.144], [0.982, 6.792, -16.041], [-1.278, 3.67, -15.985], [1.658, 3.946, -14.276], [-3.855, 12.019, -13.842], [-4.266, 3.762, -13.84], [-5.588, 6.624, -13.771], [-2.131, 1.821, -13.675], [-1.504, 5.565, -13.643], [-2.03, 8.398, -13.441], [2.183, 3.653, -11.361], [-4.468, 11.288, -11.272], [-0.212, 4.879, -11.207], [-4.33, 4.581, -11.178], [-2.122, 3.084, -10.992], [-2.306, 9.814, -10.97], [-6.72, 8.033, -9.259], [-2.247, 7.938, -8.943], [-4.504, 6.304, -9.026], [-0.088, 6.144, -8.893], [-8.896, 6.277, -8.922], [2.23, 7.747, -8.843], [-4.517, 4.794, -6.801], [-2.245, 9.629, -6.687], [-4.493, 11.064, -6.752], [2.28, 3.191, -6.814], [0.001, 4.666, -6.704], [-2.295, 3.288, -6.712], [-4.501, 6.213, -4.5], [-2.25, 7.905, -4.5], [-4.501, 12.537, -4.5], [-6.751, 7.905, -4.5], [0.0, 6.213, -4.5], [2.25, 7.905, -4.5], [-4.501, 4.744, -2.25], [-2.25, 9.598, -2.25], [-4.501, 11.068, -2.25], [2.25, 3.273, -2.25], [0.0, 4.744, -2.25], [-2.25, 3.273, -2.25], [-4.501, 6.213, 0.0], [-2.25, 7.905, 0.0], [-4.501, 12.537, 0.0], [-6.751, 7.905, 0.0], [0.0, 6.213, 0.0], [2.25, 7.905, 0.0], [-4.501, 4.744, 2.25], [-2.25, 9.598, 2.25], [-4.501, 11.068, 2.25], [2.25, 3.273, 2.25], [0.0, 4.744, 2.25], [-2.25, 3.273, 2.25], [-4.501, 6.213, 4.5], [-2.25, 7.905, 4.5], [-4.501, 12.537, 4.5], [-6.751, 7.905, 4.5], [0.0, 6.213, 4.5], [2.25, 7.905, 4.5], [-4.492, 4.739, 6.752], [-2.243, 9.582, 6.756], [-4.503, 11.054, 6.759], [2.243, 3.263, 6.744], [-0.01, 4.721, 6.717], [-2.25, 3.241, 6.754], [-4.524, 6.384, 8.843], [-4.534, 12.543, 8.98], [0.056, 6.104, 8.984], [-6.811, 7.928, 9.025], [-2.166, 7.893, 9.034], [-2.283, 1.585, 9.039], [-2.204, 3.548, 10.998], [-2.209, 9.762, 11.072], [-4.507, 5.004, 11.212], [-4.527, 11.058, 11.231], [0.108, 4.74, 11.228], [-6.712, 9.503, 11.352], [-6.555, 7.596, 13.625], [-2.114, 8.624, 13.802], [-4.146, 11.742, 13.834], [-2.732, 3.022, 13.844], [-5.044, 4.705, 13.888], [0.62, 5.342, 14.422], [0.057, 8.022, 15.974], [-2.138, 4.852, 16.084], [0.929, 2.743, 16.128], [-2.941, 10.126, 16.199], [-5.195, 7.021, 16.208], [3.048, 5.855, 16.26], [-4.819, 4.39, 16.609], [-1.738, 2.198, 16.674], [-7.813, 6.436, 16.768], [-5.539, 9.61, 16.792], [-2.535, 7.47, 16.811], [0.437, 5.378, 17.025], [-3.304, 3.272, 18.152], [-6.277, 5.378, 18.293], [-0.283, 1.18, 18.323], [-4.037, 8.551, 18.368], [1.978, 4.291, 18.405], [-1.074, 6.459, 18.429], [-1.392, 9.089, 19.102], [-3.679, 5.878, 19.108], [1.576, 6.981, 19.123], [-0.686, 3.789, 19.129], [-6.673, 7.997, 19.154], [-4.402, 11.195, 19.153], [-4.786, 4.325, 21.244], [-2.536, 7.492, 21.223], [-7.784, 6.435, 21.256], [-5.538, 9.596, 21.244], [-1.793, 2.221, 21.245], [0.462, 5.381, 21.247], [0.086, 8.026, 21.252], [-2.17, 4.856, 21.254], [-2.901, 10.127, 21.253], [-5.156, 6.955, 21.256], [3.086, 5.915, 21.259], [0.834, 2.748, 21.264], [-3.291, 3.274, 23.379], [-1.041, 6.437, 23.363], [-6.286, 5.379, 23.376], [-4.035, 8.542, 23.363], [-0.291, 1.166, 23.377], [1.96, 4.329, 23.373], [-1.413, 9.071, 24.114], [-3.664, 5.909, 24.114], [-4.413, 11.18, 24.114], [-6.663, 8.017, 24.115], [1.585, 6.964, 24.117], [-0.666, 3.802, 24.117], [0.086, 8.018, 25.677], [-2.165, 4.856, 25.678], [-2.912, 10.125, 25.676], [-5.162, 6.962, 25.676], [3.09, 5.909, 25.678], [0.838, 2.745, 25.677], [-2.538, 7.491, 26.409], [-4.792, 4.329, 26.429], [-5.534, 9.596, 26.414], [-7.785, 6.432, 26.427], [0.461, 5.382, 26.412], [-1.791, 2.22, 26.424], [-1.421, 9.073, 28.535], [-3.662, 5.917, 28.533], [-4.403, 11.167, 28.539], [-6.648, 8.017, 28.535], [1.585, 6.959, 28.529], [-0.665, 3.808, 28.53], [-1.037, 6.442, 28.543], [-3.287, 3.275, 28.55], [-4.029, 8.548, 28.548], [-6.284, 5.387, 28.57], [1.972, 4.33, 28.538], [-0.283, 1.164, 28.55]]}, "structure_relaxed_in_r2scan": {"lattice_angstrom": [[4.501, 6.324, 0.0], [-9.002, 6.324, 0.0], [-4.607, -0.937, 49.87]], "species": ["Zr", "Zr", "Zr", "Zr", "Zr", "Zr", "Si", "Si", "Si", "Si", "Si", "Si", "Si", "Si", "Si", "Si", "Si", "Si", "Zr", "Zr", "Zr", "Zr", "Zr", "Zr", "Te", "Cd", "Zr", "Te", "Te", "Cd", "Te", "Cd", "Se", "Se", "Se", "Cd", "Cd", "Te", "Te", "Cd", "Cd", "Cd", "Te", "Se", "Cd", "Se", "Cd", "Se", "Cd", "Cd", "Te", "Cd", "Te", "Cd", "Te", "Se", "Cd", "Se", "Cd", "Se", "Cd", "Cd", "Te", "Cd", "Te", "Cd", "Te", "Se", "Cd", "Se", "Cd", "Se", "Cd", "Cd", "Te", "Cd", "Te", "Cd", "Te", "Se", "Cd", "Se", "Cd", "Se", "Cd", "Cd", "Cd", "Cd", "Te", "Te", "Te", "Cd", "Cd", "Se", "Se", "Se", "Cd", "Te", "Te", "Cd", "Te", "Zr", "Te", "Zr", "Zr", "Zr", "Zr", "Zr", "Zr", "Si", "Si", "Si", "Si", "Si", "Si", "Si", "Si", "Si", "Si", "Si", "Si", "Zr", "Zr", "Zr", "Zr", "Zr", "Zr", "Si", "Si", "Si", "Si", "Si", "Si", "Si", "Si", "Si", "Si", "Si", "Si", "Zr", "Zr", "Zr", "Zr", "Zr", "Zr", "Si", "Si", "Si", "Si", "Si", "Si", "Si", "Si", "Si", "Si", "Si", "Si", "Zr", "Zr", "Zr", "Zr", "Zr", "Zr", "Si", "Si", "Si", "Si", "Si", "Si", "Si", "Si", "Si", "Si", "Si", "Si"], "cartesian_positions_angstrom": [[-3.551, 10.001, -19.203], [-5.792, 6.839, -19.184], [2.452, 5.813, -19.188], [0.178, 2.61, -19.18], [-0.52, 7.897, -19.172], [-2.79, 4.714, -19.163], [-0.214, 5.284, -18.48], [-6.163, 9.462, -18.51], [-3.143, 7.361, -18.4], [-8.423, 6.321, -18.324], [-5.407, 4.187, -18.308], [-2.425, 2.11, -18.193], [1.287, 4.188, -17.054], [-4.669, 8.455, -16.872], [-1.644, 6.294, -16.755], [-6.977, 5.223, -16.696], [-0.887, 1.024, -16.649], [-3.956, 3.178, -16.59], [-5.158, 11.029, -16.311], [-4.348, 5.806, -16.258], [-2.045, 8.946, -16.296], [-7.239, 7.92, -16.151], [0.995, 6.791, -16.099], [-1.261, 3.678, -15.998], [1.666, 3.972, -14.271], [-3.864, 11.971, -13.82], [-4.377, 3.821, -13.839], [-5.64, 6.689, -13.773], [-2.205, 1.869, -13.697], [-1.588, 5.542, -13.625], [-2.122, 8.4, -13.462], [2.18, 3.66, -11.372], [-4.467, 11.261, -11.231], [-0.213, 4.858, -11.165], [-4.34, 4.604, -11.147], [-2.154, 3.086, -10.998], [-2.279, 9.803, -11.0], [-6.737, 8.036, -9.238], [-2.265, 7.936, -8.935], [-4.527, 6.296, -9.031], [-0.113, 6.135, -8.878], [-8.906, 6.264, -8.914], [2.214, 7.734, -8.838], [-4.518, 4.796, -6.786], [-2.242, 9.633, -6.702], [-4.494, 11.062, -6.729], [2.276, 3.206, -6.822], [-0.006, 4.662, -6.679], [-2.302, 3.288, -6.734], [-4.501, 6.213, -4.5], [-2.25, 7.905, -4.5], [-4.501, 12.537, -4.5], [-6.751, 7.905, -4.5], [0.0, 6.213, -4.5], [2.25, 7.905, -4.5], [-4.501, 4.744, -2.25], [-2.25, 9.598, -2.25], [-4.501, 11.068, -2.25], [2.25, 3.273, -2.25], [0.0, 4.744, -2.25], [-2.25, 3.273, -2.25], [-4.501, 6.213, 0.0], [-2.25, 7.905, 0.0], [-4.501, 12.537, 0.0], [-6.751, 7.905, 0.0], [0.0, 6.213, 0.0], [2.25, 7.905, 0.0], [-4.501, 4.744, 2.25], [-2.25, 9.598, 2.25], [-4.501, 11.068, 2.25], [2.25, 3.273, 2.25], [0.0, 4.744, 2.25], [-2.25, 3.273, 2.25], [-4.501, 6.213, 4.5], [-2.25, 7.905, 4.5], [-4.501, 12.537, 4.5], [-6.751, 7.905, 4.5], [0.0, 6.213, 4.5], [2.25, 7.905, 4.5], [-4.502, 4.743, 6.731], [-2.256, 9.596, 6.759], [-4.509, 11.066, 6.742], [2.239, 3.281, 6.748], [-0.017, 4.721, 6.688], [-2.26, 3.251, 6.763], [-4.552, 6.381, 8.833], [-4.545, 12.549, 8.976], [0.049, 6.114, 8.953], [-6.823, 7.949, 9.014], [-2.192, 7.892, 9.006], [-2.294, 1.601, 9.033], [-2.231, 3.598, 10.996], [-2.271, 9.779, 11.054], [-4.556, 5.003, 11.162], [-4.566, 11.101, 11.214], [0.094, 4.762, 11.178], [-6.733, 9.526, 11.367], [-6.554, 7.628, 13.619], [-2.165, 8.674, 13.747], [-4.232, 11.924, 13.82], [-2.761, 3.091, 13.832], [-5.077, 4.734, 13.857], [0.649, 5.37, 14.406], [0.066, 8.014, 15.981], [-2.122, 4.854, 16.105], [0.89, 2.725, 16.14], [-2.904, 10.12, 16.197], [-5.187, 6.964, 16.206], [3.052, 5.874, 16.285], [-4.797, 4.373, 16.621], [-1.732, 2.179, 16.662], [-7.796, 6.416, 16.685], [-5.523, 9.596, 16.744], [-2.534, 7.445, 16.768], [0.444, 5.356, 17.035], [-3.287, 3.247, 18.184], [-6.271, 5.362, 18.289], [-0.268, 1.168, 18.321], [-4.027, 8.534, 18.342], [1.998, 4.274, 18.412], [-1.057, 6.447, 18.442], [-1.378, 9.073, 19.124], [-3.651, 5.866, 19.122], [1.582, 6.95, 19.152], [-0.661, 3.781, 19.165], [-6.643, 7.995, 19.156], [-4.402, 11.164, 19.15], [-4.778, 4.304, 21.242], [-2.522, 7.471, 21.238], [-7.778, 6.426, 21.251], [-5.53, 9.585, 21.258], [-1.784, 2.214, 21.254], [0.466, 5.367, 21.253], [0.098, 8.012, 21.255], [-2.163, 4.842, 21.26], [-2.906, 10.118, 21.253], [-5.147, 6.947, 21.256], [3.106, 5.894, 21.262], [0.85, 2.728, 21.27], [-3.28, 3.264, 23.399], [-1.029, 6.426, 23.396], [-6.279, 5.372, 23.391], [-4.025, 8.531, 23.386], [-0.279, 1.15, 23.399], [1.972, 4.317, 23.394], [-1.404, 9.06, 24.132], [-3.652, 5.899, 24.136], [-4.404, 11.165, 24.132], [-6.653, 8.006, 24.134], [1.595, 6.952, 24.132], [-0.654, 3.791, 24.135], [0.096, 8.009, 25.7], [-2.154, 4.845, 25.704], [-2.902, 10.118, 25.7], [-5.156, 6.952, 25.703], [3.099, 5.899, 25.699], [0.846, 2.736, 25.702], [-2.532, 7.484, 26.435], [-4.779, 4.318, 26.442], [-5.527, 9.589, 26.443], [-7.777, 6.424, 26.446], [0.473, 5.374, 26.436], [-1.782, 2.211, 26.444], [-1.42, 9.065, 28.576], [-3.659, 5.912, 28.58], [-4.399, 11.168, 28.581], [-6.654, 8.002, 28.579], [1.592, 6.941, 28.574], [-0.649, 3.793, 28.572], [-1.032, 6.431, 28.582], [-3.286, 3.267, 28.588], [-4.016, 8.539, 28.594], [-6.272, 5.373, 28.598], [1.974, 4.329, 28.585], [-0.275, 1.155, 28.582]]}}], "notes_on_the_results": {"notes": ["in cells 1, 2 and 3 the two interfaces together are rich in the semiconductor's anions, as the search could choose among a face's endings and add atoms; a real contact with fewer to draw on could have another barrier", "at electron barriers under 0.14 eV the Fermi level is inside r²SCAN's own conduction band, whose electrons may hold the barrier up", "the search could add or remove atoms at the chemical potentials given, as if from a reservoir, and the interface energy includes what that gained; had the two crystals been their only source, with pure elements left over or the alloy's proportions shifted, the same cells would give 1.17 J/m², or less if those elements reacted in turn"]}, "run_times": ["structure search with the learned potential PET-MAD, 4 runs (126 to 204 atoms): 857 to 1,342 s each on 16 vCPUs (AMD EPYC).", "r²SCAN relaxation in our DFT code, 3 runs (126 to 175 atoms): 308 to 437 s each on 16 vCPUs (AMD EPYC, Intel Xeon).", "r²SCAN single point in our DFT code (150 atoms): 763 s on 16 vCPUs (AMD EPYC).", "r²SCAN single point in our DFT code (126 atoms): 305 s on 16 vCPUs (Intel Xeon).", "r²SCAN single point in our DFT code (175 atoms): 153 s on 60 vCPUs (Intel Xeon)."]}